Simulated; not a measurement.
{"formula": "Rb5CuCl6", "space_group": "C2/m", "property": "refractive index and optical absorption", "method": {"name": "r²SCAN+rVV10 by independent particles, moved to HSE06's gap, without excitons, local fields, phonons or spin–orbit coupling", "program": "dft", "known_error": "In our tests on 54 crystals with direct gaps over 1.2 eV, it missed the refractive index measured below the gap by 3% on average, while Abbe numbers were about a quarter too high, and absorption near the edge was often only half the measured."}, "notes": ["The onsets rest on HSE06's gap, which is too narrow in such halides, and leave out excitons, which lower a real edge and so take back part of that error. In our tests on five, that gap lay from 1.5 eV under the measured edge of absorption to 0.3 above it.", "The remaining notes are on the crystal's structure and ground state.", "r²SCAN binds monovalent Cu in halides too weakly against divalent Cu and the metal, by 0.3 to 0.5 eV for each Cu atom in our tests against measurement. So it makes the real CuCl, CuBr and CuI unstable, and halides with less Cu too stable.", "r²SCAN+rVV10 puts Cu's and Ag's filled d levels too high, so such a compound's gap is typically 1 to 2 eV too narrow, and can close."], "structure": {"cell": {"a": 7.842, "b": 13.574, "c": 7.837, "beta": 107.05}, "sites": [["Rb", "2a", 0, 0, 0], ["Rb", "4g", 0, 0.3435, 0], ["Rb", "4h", 0, 0.1777, 0.5], ["Cu", "2d", 0, 0.5, 0.5], ["Cl", "4i", 0.3188, 0, 0.6627], ["Cl", "8j", 0.233, 0.1702, 0.2319]], "relaxed_in": "r²SCAN+rVV10", "starting_structure": "a calculated one from the Alexandria database"}, "values": {"refractive_index_at_long_wavelengths": 1.57, "electronic_permittivity": 2.45, "refractive_index_at_589_nm": 1.58, "refractive_index_at_589_nm_by_polarisation": {"at 52° from c": 1.57, "along b": 1.57, "at 35° from a": 1.6}, "birefringence_at_long_wavelengths": 0.026, "birefringence_at_589_nm": 0.027, "abbe_number": 47, "onset_of_direct_absorption_at_1_per_μm_eV": 5.58, "onset_above_band_gap_eV": 1.4, "onset_of_direct_absorption_at_10_per_μm_eV": 6.47, "direct_absorption_at_589_nm_per_μm": 0, "efficiency_of_an_ideal_solar_cell_0.5_μm_thick_by_direct_absorption_percent": 0.0}, "ground_state": {"method": "r²SCAN+rVV10", "program": "dft", "energy_above_hull_meV_per_atom": 86, "magnetic_order": "none"}, "notes_on_the_results": {"notes": ["Every transition is moved up by 1.33 eV, which makes the least direct gap 4.21 eV, as in HSE06. The band gap in HSE06 is 4.18 eV, and without phonons nothing is absorbed between the two.", "The transition across r²SCAN+rVV10's least direct gap, at Γ, is forbidden or nearly so: its Kane energy 2|p|²/m is under 0.01 eV. The first transition at that point whose mean Kane energy is 1 eV or more lies 2.02 eV higher.", "Direct absorption that is under 1 per μm, but can still matter in a thick piece, begins at the least direct gap of 4.21 eV.", "Some polarisation reaches 1 per μm at 5.51 eV, and at 5.86 eV all of them do, a spread of 0.35 eV. The first polarisation lies nearly perpendicular to the bc plane and the last along b, 90° apart.", "Up to 11 eV, the mean ε₂, smoothed by 0.1 eV, has peaks of 1.3 at 7.0 eV and 3.1 at 9.1 eV."]}, "run_times": {"this_property": ["HSE06 single point with band energies (12 atoms, 3×3×3 k-mesh, bands at 6 k-points): 21 s on 16 vCPUs (Intel Xeon).", "r²SCAN+rVV10 single point with independent-particle optics (12 atoms, 36 k-points, 122 bands, k·p interpolation between the k-points): 95 s on 4 vCPUs (Intel Xeon).", "r²SCAN+rVV10 single point with independent-particle optics (12 atoms, 36 k-points, 1 k-point for the optics, 29 empty bands): 61 s on 4 vCPUs (Intel Xeon).", "Together these used 16 vCPU-minutes."]}}